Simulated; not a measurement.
{"formula": "CsSrSbCl6", "space_group": "P312", "property": "relaxed structure and formation energy", "method": {"name": "r²SCAN+rVV10", "program": "dft"}, "notes": ["A learned potential took the relaxation's first steps, and DFT finished it. No distortion of lower symmetry was looked for, except any that an order of spins or orbitals brings, so the crystal may be unstable against one.", "The values with spin–orbit coupling rest on a further run, with no atom moved. All the others leave it out.", "The hull is built from a list of measured and predicted phases of these elements, in the same method. Most of those were relaxed by a learned potential and then loosely by DFT, which in a few left the potential's cell as it was.", "The formation energy is relative to bcc Cs, fcc Sr (ferromagnetic in r²SCAN+rVV10, unlike the real metal; the moments lower that metal by about 8 meV per Sr atom), rhombohedral Sb and Cl₂ molecules.", "Our list of phases has no other structure of this formula, so none was compared.", "The gap of a halide in r²SCAN+rVV10 is typically 25 to 35% too narrow, by our tests.", "With spin–orbit coupling a gap in r²SCAN+rVV10 is usually too narrow, so it needn't be nearer the real one than the gap without."], "values": {"formation_energy_eV_per_atom": -1.942, "energy_above_hull_meV_per_atom": 89, "cohesive_energy_eV_per_atom": 3.43, "band_gap_eV": 3.81, "gap_is_direct": false, "least_direct_gap_eV": 3.82, "density_g_per_cm3": 2.77, "volume_Å3_per_atom": 37.0, "magnetic_order": "none", "formation_energy_with_spin_orbit_eV_per_atom": -1.937, "band_gap_with_spin_orbit_eV": 3.53, "least_direct_gap_with_spin_orbit_eV": 3.54, "dimensions_of_bonding": 3, "is_polar": false, "nearest_neighbours_Å": {"Sb–Cl": 2.67, "Sr–Cl": 2.88, "Cs–Cl": 3.43}, "neighbours": {"Cs": "6 Cl at 3.43 Å [CsCl₆ octahedron, angles 88 to 95°]", "Sr": "6 Cl at 2.88 Å [SrCl₆ octahedron, angles 77 to 97°]", "Sb": "6 Cl at 2.67 Å [SbCl₆ octahedron, angles 85 to 97°]", "Cl": "1 Sb at 2.67 Å, 1 Sr at 2.88 Å and 1 Cs at 3.43 Å"}, "lowest_mixture_of_other_formulas": [{"formula": "Cs3Sb2Cl9", "space_group": "Pnma", "share_of_atoms": 0.467, "formation_energy_eV_per_atom": -1.717, "structure_is_from": "the Materials Project"}, {"formula": "SrCl2", "space_group": "Pnma", "share_of_atoms": 0.333, "formation_energy_eV_per_atom": -2.932, "structure_is_by_analogy": true}, {"formula": "CsSb4Cl13", "space_group": "I-4", "share_of_atoms": 0.2, "formation_energy_eV_per_atom": -1.262, "structure_is_by_analogy": true}], "energy_above_that_mixture_meV_per_atom": 89}, "structure": {"cell": {"a": 7.307, "c": 7.203}, "sites": [["Cs", "1a", 0, 0, 0], ["Sr", "1d", "1/3", "2/3", 0.5], ["Sb", "1f", "2/3", "1/3", 0.5], ["Cl", "6l", 0.3877, 0.0224, 0.716]], "relaxed_in": "r²SCAN+rVV10", "before_relaxation": {"source": "a calculated one from the Alexandria database", "space_group": "P312", "cell": {"a": 7.394, "c": 7.592}, "sites": [["Cs", "1a", 0, 0, 0], ["Sr", "1d", "1/3", "2/3", 0.5], ["Sb", "1f", "2/3", "1/3", 0.5], ["Cl", "6l", 0.3861, 0.0232, 0.7051]]}}, "notes_on_the_results": {"notes": ["Through its 6 Cl, Sr shares edges with 3 Sb. Through its 6 Cl, Sb shares edges with 3 Sr. That count leaves out Cs.", "The SrCl₂ in the mixture lies 9 meV per atom below a measured form, which is in space group Fm-3m (COD 1541509).", "No moments survive from a start with parallel spins.", "The band gap is indirect, from a point near k = (0.67, −0.33, 0.33) to a point near k = (0.33, 0.33, 0.25). The least direct gap lies at a point near k = (0.33, 0.33, 0.25). Here k is in the reciprocal axes of the conventional cell."], "on_the_method": {"known_error": "On compounds with a large volume per atom in our tests, it missed measured formation enthalpies by 0.06 eV per atom and volumes by 1.7% on average. Its competing phases and elements may have used any of our builds. Put on one zero, their energies agreed within 0.13 meV per atom in nine of ten, but about one magnetic run in fifty ended in another state."}}, "run_times": {"relaxation_and_ground_state": ["The learned potential PET-MAD, first guess at the structure, which DFT may not use (9 atoms): 13 s on 4 vCPUs (Intel Xeon).", "r²SCAN+rVV10 single point, 2 runs (9 atoms): 8 s (3×3×3 k-mesh) and 15 s (48 k-points, spin-polarised) on 4 vCPUs (Intel Xeon).", "r²SCAN+rVV10 relaxation (9 atoms, 48 k-points, 8 steps): 34 s on 4 vCPUs (Intel Xeon).", "r²SCAN+rVV10 relaxation (9 atoms, 5×5×5 k-mesh, 2 steps): 8 s on 16 vCPUs (Intel Xeon).", "r²SCAN+rVV10 single point with band energies, 3 runs (9 atoms, 4×4×4 k-mesh): from 13 s (bands at 7 k-points) to 26 s (bands at 35 k-points) on 4 vCPUs (Intel Xeon), summing to 62 s.", "r²SCAN+rVV10+SOC single point with band energies, 2 runs (9 atoms, 3×3×3 k-mesh): 10 s (bands at 12 k-points) and 13 s (with a search for the band edges over many further k-points) on 16 vCPUs (Intel Xeon).", "Together these used 17 vCPU-minutes."]}}